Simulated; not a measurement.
{"formula": "C16H14Cl2O3", "space_group": "P2_1", "property": "relaxed structure and formation energy", "method": {"name": "r²SCAN+rVV10", "program": "dft", "known_error": "On molecular and organic crystals with hydrogen in our tests, none with a Hubbard U, it put 14 formation energies 0.1 eV per atom below their measured enthalpies, and made volumes 5% too small, on average. Its competing phases and elements may have used any of our builds. Put on one zero, their energies agreed within 0.13 meV per atom in nine of ten, but about one magnetic run in fifty ended in another state."}, "notes": ["The hull is built from a list of measured and predicted phases of these elements, in the same method. Most of those were relaxed by a learned potential and then loosely by DFT, which in a few left the potential's cell as it was.", "The formation energy leaves out zero-point energy, which matters with so much hydrogen.", "The cohesive energy is relative to free atoms, and not to free molecules.", "An organic compound can lie far above the hull and still keep, since its bonds change only over high barriers.", "The groups are judged by their atoms' distances, and leave out bonds to metals.", "A label such as C1 counts that element's sites, in the structure's order.", "The formation energy is relative to graphite, H₂ molecules, O₂ molecules and Cl₂ molecules.", "Our list of phases has no other structure of this formula, so none was compared.", "In a crystal of molecules, the gap in r²SCAN+rVV10 was typically 35 to 45% narrower than by G₀W₀ in our tests."], "structure": {"cell": {"a": 3.89, "b": 13.122, "c": 13.139, "beta": 91.09}, "sites": [["C", "2a", -0.0078, 0, 0.3125], ["C", "2a", 0.0284, 0.5667, 0.4071], ["C", "2a", 0.0327, 0.4747, 0.2476], ["C", "2a", 0.0415, 0.9967, 0.4173], ["C", "2a", 0.0833, 0.5733, 0.5191], ["C", "2a", 0.112, 0.479, 0.3524], ["C", "2a", 0.1197, 0.1496, 0.6463], ["C", "2a", 0.1297, 0.0525, 0.8067], ["C", "2a", 0.1903, 0.581, 0.7292], ["C", "2a", 0.2083, 0.0407, 0.918], ["C", "2a", 0.2108, 0.1422, 0.7515], ["C", "2a", 0.2593, 0.6549, 0.5644], ["C", "2a", 0.2911, 0.3905, 0.4014], ["C", "2a", 0.3156, 0.6587, 0.669], ["C", "2a", 0.3338, 0.8095, 0.0646], ["C", "2a", 0.3972, 0.2294, 0.7954], ["H", "2a", 0.0959, 0.9406, 0.2649], ["H", "2a", 0.0875, 0.9725, 0.9475], ["H", "2a", 0.1205, 0.1061, 0.9613], ["H", "2a", 0.1298, 0.3222, 0.4009], ["H", "2a", 0.1062, 0.8298, 0.1074], ["H", "2a", 0.1811, 0.9328, 0.4497], ["H", "2a", 0.2938, 0.2829, 0.6429], ["H", "2a", 0.2662, 0.7883, 0.9869], ["H", "2a", 0.3636, 0.7144, 0.5173], ["H", "2a", 0.3645, 0.4069, 0.4796], ["H", "2a", 0.4621, 0.72, 0.7036], ["H", "2a", 0.4851, 0.0348, 0.9321], ["H", "2a", 0.5206, 0.3718, 0.3587], ["H", "2a", 0.5106, 0.874, 0.0663], ["O", "2a", 0.1778, 0.2348, 0.5939], ["O", "2a", 0.4593, 0.3083, 0.7475], ["O", "2a", 0.5023, 0.2207, 0.892], ["Cl", "2a", 0.1452, 0.3619, 0.1848], ["Cl", "2a", 0.2742, 0.5845, 0.8598]], "relaxed_in": "r²SCAN+rVV10", "before_relaxation": {"source": "a measured one from the Crystallography Open Database", "space_group": "P2_1", "cell": {"a": 4.096, "b": 13.307, "c": 13.366, "beta": 92.71}, "sites": [["C", "2a", 0.0039, 0, 0.3137], ["C", "2a", 0.0198, 0.5639, 0.408], ["C", "2a", 0.0227, 0.4749, 0.2494], ["C", "2a", 0.051, 0.996, 0.4179], ["C", "2a", 0.077, 0.57, 0.5199], ["C", "2a", 0.1037, 0.4782, 0.3536], ["C", "2a", 0.1324, 0.1455, 0.6443], ["C", "2a", 0.1376, 0.0517, 0.8039], ["C", "2a", 0.1769, 0.5784, 0.7285], ["C", "2a", 0.2165, 0.0403, 0.915], ["C", "2a", 0.2187, 0.1395, 0.7487], ["C", "2a", 0.2543, 0.6494, 0.5655], ["C", "2a", 0.2826, 0.3906, 0.4024], ["C", "2a", 0.306, 0.6536, 0.6694], ["C", "2a", 0.355, 0.8083, 0.065], ["C", "2a", 0.3994, 0.2277, 0.7931], ["H", "2a", 0.0942, 0.9499, 0.2726], ["H", "2a", 0.1166, 0.9785, 0.9391], ["H", "2a", 0.1299, 0.0982, 0.9507], ["H", "2a", 0.1388, 0.3317, 0.4015], ["H", "2a", 0.1459, 0.8186, 0.0963], ["H", "2a", 0.1725, 0.942, 0.4474], ["H", "2a", 0.278, 0.2638, 0.6272], ["H", "2a", 0.3154, 0.7969, 0.993], ["H", "2a", 0.3402, 0.7009, 0.5251], ["H", "2a", 0.3475, 0.4078, 0.4718], ["H", "2a", 0.428, 0.7073, 0.6995], ["H", "2a", 0.454, 0.037, 0.9273], ["H", "2a", 0.4779, 0.3754, 0.3655], ["H", "2a", 0.4924, 0.868, 0.0755], ["O", "2a", 0.1939, 0.2281, 0.5894], ["O", "2a", 0.4723, 0.302, 0.7449], ["O", "2a", 0.4797, 0.2212, 0.8901], ["Cl", "2a", 0.1295, 0.364, 0.1865], ["Cl", "2a", 0.2471, 0.5841, 0.8586]]}}, "values": {"formation_energy_eV_per_atom": -0.226, "energy_above_hull_meV_per_atom": 199, "cohesive_energy_eV_per_atom": 5.0, "band_gap_eV": 2.63, "gap_is_direct": true, "least_direct_gap_eV": 2.63, "density_g_per_cm3": 1.61, "volume_Å3_per_atom": 9.58, "magnetic_order": "none", "covalent_groups_of_non_metals_per_formula_unit": {"C16H14Cl2O3": 1}, "dimensions_of_bonding": 0, "is_polar": true, "nearest_neighbours_Å": {"H–O": 1.0, "C–H": 1.08, "C–O": 1.24, "C–C": 1.39, "C–Cl": 1.74}, "neighbours": {"C1, C4, C12 and C14": "1 H at 1.08 Å and 2 C at 1.39 to 1.40 Å (C–C–C 118 to 122°)", "C2, C5, C6, C8 and C11": "3 C at 1.39 to 1.50 Å", "C3 and C9": "2 C at 1.39 to 1.41 Å (121 to 124° apart) and 1 Cl at 1.74 to 1.75 Å", "C7": "1 O at 1.33 Å and 2 C at 1.41 and 1.42 Å", "C10 and C13": "3 H at 1.08 to 1.09 Å and 1 C at 1.49 to 1.50 Å", "C15": "3 H at 1.09 Å and 1 O at 1.44 Å", "C16": "2 O at 1.24 and 1.33 Å (120° apart) and 1 C at 1.47 Å", "H1, H2, H3, H4, H5, H6, H8, H9, H10, H11, H12, H13 and H14": "1 C at 1.08 to 1.09 Å", "H7": "1 O at 1.00 Å, facing 1 O at 1.54 Å (O–H···O 152°)", "O1": "1 H at 1.00 Å and 1 C at 1.33 Å", "O2": "1 C at 1.24 Å", "O3": "2 C at 1.33 and 1.44 Å (116° apart)", "Cl1 and Cl2": "1 C at 1.74 to 1.75 Å"}, "lowest_mixture_of_other_formulas": [{"formula": "C", "share_of_atoms": 0.414}, {"formula": "CH4", "space_group": "I-43m", "share_of_atoms": 0.214, "formation_energy_eV_per_atom": -0.258, "structure_is_from": "the Materials Project"}, {"formula": "(H3O)Cl", "space_group": "R3m", "share_of_atoms": 0.214, "formation_energy_eV_per_atom": -0.969, "structure_is_from": "the Materials Project"}, {"formula": "(H3O)Cl·2H2O", "space_group": "Cc", "share_of_atoms": 0.157, "formation_energy_eV_per_atom": -1.036, "structure_is_from": "the Materials Project"}], "energy_above_that_mixture_meV_per_atom": 199}, "measured": ["Measured at 173 K: a = 4.096 Å, b = 13.307 Å, c = 13.366 Å and β = 92.71° (Adeel et al., Acta Crystallographica E, 2012; COD 2234358). The relaxed volume is 7.8% smaller. In the measured cell, the relaxed fractional coordinates put every atom but H within 0.12 Å of its measured place, and every H within 0.32 Å. A measured place of H is often rough, above all where it was found with X-rays, which hardly see H and put it too near the atom that it is bonded to."], "notes_on_the_results": {"notes": ["DFT reaches this structure both by itself and after a learned potential has taken the relaxation's first steps. No distortion of lower symmetry was looked for, except any that an order of spins or orbitals brings, so the crystal may be unstable against one.", "Its volume ends 8% smaller than in the measured structure from which it began. The calculation leaves out thermal and zero-point expansion.", "The strongest bonds, judged by their lengths, form separate C₁₆H₁₄O₃Cl₂ groups, and the shortest contact between those is H–H at 2.01 Å. Between atoms other than H it is C–O at 3.16 Å.", "No moments survive from a start with parallel spins.", "The band gap is direct, at the zone-boundary point k = (0, 0, 0.5). Here k is in the reciprocal axes of the conventional cell."]}, "run_times": {"relaxation_and_ground_state": ["The learned potential PET-MAD, first guess at the structure, which DFT may not use (70 atoms): 92 s on 4 vCPUs (AMD EPYC).", "r²SCAN+rVV10 single point, 2 runs (70 atoms, 12 k-points, spin-polarised): 17 to 20 s each on 16 vCPUs (AMD EPYC).", "r²SCAN+rVV10 relaxation, 4 runs (70 atoms): from 16 s (20 k-points, 2 steps) to 69 s (12 k-points, 13 steps) on 16 vCPUs (AMD EPYC), summing to 2.6 min.", "r²SCAN+rVV10 single point with band energies, 3 runs (70 atoms, 20 k-points): from 22 s (bands at 17 k-points) to 28 s (bands at 68 k-points) on 16 vCPUs (AMD EPYC), summing to 75 s.", "Together these used 78 vCPU-minutes."]}}